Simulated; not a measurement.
{"formula": "KCdSeF", "space_group": "P6_3mc", "property": "Bader charges", "method": {"name": "r²SCAN+rVV10, with Bader's analysis of the density", "program": "our DFT code", "known_error": "In our tests on over 100 crystals, our DFT code's and VASP's mean charges of an element differed by 0.01 e in the median, and by about 0.3 e at most, in perchlorates, where our DFT code's match a calculation with all the electrons."}, "notes": ["A Bader charge is not an oxidation state: in a salt it's usually smaller, and in an alloy it also counts how the atoms share the space.", "Our own script averages the atoms' charges, and gives any maximum of the density on a bond between two like atoms of a non-metal or metalloid to those atoms.", "The remaining notes are on the crystal's structure and ground state.", "The gap in r²SCAN+rVV10 is typically 20 to 30% too narrow, by our tests."], "values": {"mean_charges_e": {"K": 0.86, "Cd": 0.9, "Se": -0.93, "F": -0.83}, "mean_basin_volumes_Å3": {"K": 20.7, "Cd": 21.5, "Se": 36.7, "F": 18.3}}, "structure": {"cell": {"a": 4.313, "c": 12.262}, "sites": [["K", "2b", "1/3", "2/3", 0], ["Cd", "2a", 0, 0, 0.2382], ["Se", "2b", "1/3", "2/3", 0.3034], ["F", "2a", 0, 0, 0.06]], "relaxed_in": "r²SCAN+rVV10", "starting_structure": "a calculated one from the Alexandria database"}, "ground_state": {"method": "r²SCAN+rVV10", "program": "our DFT code", "energy_above_hull_meV_per_atom": 39, "magnetic_order": "none"}, "run_times": {"this_property": ["Our DFT code, r²SCAN+rVV10 single point with Bader charges (8 atoms, 243 k-points): 18 s on 4 vCPUs (Intel Xeon)."]}}